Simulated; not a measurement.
{"formula": "Ca2MgTeO6", "space_group": "P2_1/c", "property": "lattice thermal conductivity", "of": {"temperature_K": 300}, "method": {"name": "the phonons' Boltzmann equation with three-phonon, four-phonon and isotope scattering, and wave-like tunnelling between branches, on forces from r²SCAN", "program": "The DFT code, phono3py 4.13 and FourPhonon 1.3, with our own scripts for the force constants", "known_error": "In our test of r²SCAN near 300 K on 44 crystals that are bonded in three dimensions, it lay typically 13% above single crystals' measured values and 50% above polycrystals', and one in ten was off by a factor of 2."}, "notes": ["The crystal is taken as perfectly ordered, and any mixing of its elements on one kind of site, as in a solid solution, would usually lower the conductivity, and greatly if their masses differ widely.", "The conductivity is a mean over directions, for the perfect lattice as it is at 0 K, whether or not that survives to this temperature.", "The force constants were fitted to the forces in 70 randomly displaced supercells, with Born charges found by perturbation theory with r²SCAN.", "The strongest bonds set the cubic forces' share, which says little of a loosely held atom.", "The carriers' medians are weighted by the heat that each mode carries, and that of the free path needn't be the product of the other two. These medians follow whichever modes still carry the heat, so more scattering can raise them.", "Branches are counted from the lowest at each wavevector.", "The phonons' mesh has 315 wavevectors, and a listed mode's share of the heat is that of all its equivalent wavevectors together. The modes nearest Γ also stand for the longer waves that the mesh misses, so their shares, and those of the lowest frequencies, depend on the mesh.", "Tunnelling between branches is in the conductivity, and is left out of the shares of the heat and of the medians.", "An element's sites are numbered in the order in which the structure lists them.", "Wavevectors q are in the reciprocal axes of the conventional cell.", "The values leave out spin–orbit coupling.", "The remaining notes are on the crystal's structure and ground state.", "The gap in r²SCAN is typically 20 to 30% too narrow, by our tests."], "structure": {"cell": {"a": 5.431, "b": 5.558, "c": 9.436, "beta": 124.98}, "sites": [["Ca", "4e", 0.2371, 0.0487, 0.7487], ["Mg", "2a", 0, 0, 0], ["Te", "2d", 0.5, 0, 0.5], ["O", "4e", 0.171, 0.1962, 0.4562], ["O", "4e", 0.259, 0.7169, 0.4514], ["O", "4e", 0.3485, 0.0285, 0.26]], "relaxed_in": "r²SCAN", "starting_structure": "a calculated one from the Alexandria database"}, "values": {"conductivity_W_per_m_K": 6.3, "conductivity_by_axis_W_per_m_K": {"a": 6.2, "b": 5.8, "c": 6.5}, "principal_conductivities_W_per_m_K": [5.8, 6.2, 6.9], "isotopically_pure_conductivity_W_per_m_K": 6.3, "conductivity_in_100_nm_grains_W_per_m_K": 4.4, "conductivity_by_axis_within_one_100_nm_grain_W_per_m_K": {"a": 4.3, "b": 4.1, "c": 4.5}, "frequency_below_which_heat_is_carried_in_100_nm_grains_cm-1": {"50%": 92, "90%": 222}, "percent_of_heat_by_the_lowest_three_branches_in_100_nm_grains": 69, "lattice_thermal_diffusivity_mm2_per_s": 2.3, "isochoric_heat_capacity_MJ_per_m3_K": 2.7, "heat_carriers": {"median_free_path_nm": 39, "median_speed_km_per_s": 3.8, "median_lifetime_ps": 8.6, "percent_of_heat_capacity_that_carries_half_the_heat": 0.68}, "frequency_below_which_heat_is_carried_cm-1": {"50%": 81, "90%": 171}, "percent_of_heat_by_frequency_cm-1": {"0 to 50": 21, "50 to 100": 47, "100 to 150": 20, "150 to 200": 4, "200 to 250": 2, "250 to 300": 1, "over 300": 5}, "percent_of_heat_by_branch": {"1": 23, "2": 27, "3": 28, "4": 7, "5": 2, "6": 1, "7 to 60": 12}, "modes_that_carry_the_most_heat": [{"branch": 3, "at": "q = (1/9, 0, −1/5)", "equivalent_wavevectors": 2, "frequency_cm-1": 57, "speed_km_per_s": 7.0, "lifetime_ps": 22, "percent_of_heat": 3.4}, {"branch": 3, "at": "q = (1/9, 0, 0)", "equivalent_wavevectors": 2, "frequency_cm-1": 61, "speed_km_per_s": 7.1, "lifetime_ps": 20, "percent_of_heat": 3.3}, {"branch": 3, "at": "q = (0, 1/7, 1/5)", "equivalent_wavevectors": 4, "frequency_cm-1": 89, "speed_km_per_s": 6.8, "lifetime_ps": 11, "percent_of_heat": 3.1}, {"branch": 3, "at": "q = (0, 1/7, 0)", "equivalent_wavevectors": 2, "frequency_cm-1": 59, "speed_km_per_s": 6.6, "lifetime_ps": 17, "percent_of_heat": 2.8}, {"branch": 3, "at": "q = (1/9, 1/7, 0)", "equivalent_wavevectors": 4, "frequency_cm-1": 84, "speed_km_per_s": 6.5, "lifetime_ps": 9.6, "percent_of_heat": 2.5}, {"branch": 2, "at": "q = (0, 1/7, 0)", "equivalent_wavevectors": 2, "frequency_cm-1": 40, "speed_km_per_s": 4.6, "lifetime_ps": 29, "percent_of_heat": 2.3}, {"branch": 2, "at": "q = (0, 0, 1/5)", "equivalent_wavevectors": 2, "frequency_cm-1": 41, "speed_km_per_s": 4.6, "lifetime_ps": 30, "percent_of_heat": 2.2}, {"branch": 3, "at": "q = (1/9, 1/7, −1/5)", "equivalent_wavevectors": 4, "frequency_cm-1": 81, "speed_km_per_s": 6.6, "lifetime_ps": 8.3, "percent_of_heat": 2.2}], "heat_capacity_weighted_anharmonic_linewidth_percent_of_frequency": 1.8, "cubic_forces_at_classical_thermal_displacements_percent_of_harmonic": 14, "four_phonon_percent_of_heat_carrying_phonons_scattering": 9, "tunnelling_percent_of_conductivity": 7}, "ground_state": {"method": "r²SCAN", "program": "dft", "energy_above_hull_meV_per_atom": 0, "magnetic_order": "none"}, "notes_on_the_results": {"notes": ["The direction of the lowest principal value lies along b.", "The conductivity would be 10% higher without four-phonon scattering, and unchanged in the relaxation-time approximation.", "Our own correction for the longest sound waves, which phono3py's mesh samples poorly, gives 16% of the conductivity.", "The grains' walls are taken to scatter every phonon. The conductivity in grains includes 0.42 W/(m K) of tunnelling, which was calculated again with the walls' scattering added to the modes' widths. The values by axis within one grain include tunnelling.", "Tunnelling isn't calculated again for the mean values without four-phonon scattering and with one isotope of each element, but is held at 0.41 W/(m K).", "By the fitted force constants, the lowest optical mode at Γ is 115 cm⁻¹, with 46% of its kinetic energy on Te, 26% on Ca and 27% on O (14% on O1); and the lowest mode of the waves that double the cell, at q = (0, 0, 1/2), is 83 cm⁻¹, moving the atoms mostly along a, with 42% of its kinetic energy on Te, 29% on O (12% on O1 and 11% on O2) and 24% on Ca. A mode can be low because its atoms are heavy, so these shares needn't show which atom is held most loosely.", "A separate calculation of its harmonic spectrum, by frozen waves, found no imaginary mode at its own wavevectors."]}, "run_times": {"this_property": ["Drawing of randomly displaced supercells: 3 s on 4 vCPUs (AMD EPYC).", "r²SCAN single point, 68 runs: from 6 s (80 atoms, 4 k-points) to 24 s (100 atoms, 2×2×2 k-mesh) on 16 vCPUs (AMD EPYC), summing to 14 min.", "r²SCAN single point, 6 runs (60 atoms, 6 k-points): 18 to 23 s each on 4 vCPUs (AMD EPYC), summing to 2.0 min.", "r²SCAN DFPT permittivity and Born charges with their ground state (20 atoms, 36 k-points, further k-points of its own for the field's response): 15 s on 16 vCPUs (AMD EPYC).", "phono3py and FourPhonon, phonon Boltzmann transport with three-phonon scattering and randomly sampled four-phonon processes, after a fit of force constants to given forces (20 atoms, 315 three-phonon q-points): 6.3 min on 16 vCPUs (AMD EPYC).", "Together these used 5.6 vCPU-hours."]}}